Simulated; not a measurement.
{"formula": "Sc3ZnC4", "space_group": "Immm", "property": "orbital make-up of the electronic states", "method": {"name": "r²SCAN, with Löwdin's projections of the states", "program": "our DFT code", "known_error": "In our tests on 61 crystals, our DFT code and VASP agreed within 0.05 eV on a centre and 1 point on a share nine times in ten, but another choice of orbitals often changes a share by 10 to 60% of itself, and typically moves a centre by 0.1 eV, or by 0.3 for an early metal's d and 0.7 for a metal's p."}, "notes": ["Our DFT code projects the states on free atoms' orbitals, made orthogonal by Löwdin's method, and our own script averages over energy, so counts and shares are approximate.", "A shell's centre is the mean energy of the middle 80% of its filled states, over all its element's atoms, and its marks are the means around their 10% and 90% points. Its count includes its share of the bonds, so a formally empty shell has one too.", "In our tests against measurement (in arXiv:1505.05245 and arXiv:2007.11150), r²SCAN put the d states of Zn and Cd 1.6 to 3.2 eV too high.", "Energies are from the Fermi level, and states are counted down to −17 eV. A shell may have gaps between its marks, so its centre is a mean and needn't be a level. Weight in a distant band can pull a mark far out, and the centre too.", "Densities of states are of both spins, and are converged to about 5%, except beside narrow peaks and in dips. Those at the Fermi level are averaged over about 0.1 eV, so beside a steep edge they take in its tail.", "The rest of the states lies in shells that aren't named, such as most elements' outer s, or in no orbital, as between the atoms. Most metals' empty p shells aren't projected on, so their neighbours' counts and shares take in part of that weight.", "The d shell of Sc is wide enough to take in part of the neighbours' states, so its weight in the filled states and at the Fermi level can be too high."], "structure": {"cell": {"a": 3.395, "b": 4.507, "c": 12.213}, "sites": [["Sc", "2a", 0, 0, 0], ["Sc", "4j", 0.5, 0, 0.3131], ["Zn", "2c", 0.5, 0.5, 0], ["C", "8l", 0, 0.3432, 0.3688]], "relaxed_in": "r²SCAN", "starting_structure": "a calculated one from the Alexandria database"}, "values": {"filled_shells": {"Sc 3d": {"electrons_per_atom": 1.9, "centre_eV": -2.92, "lower_mark_eV": -8.9, "upper_mark_eV": -0.4}, "Zn 3d": {"electrons_per_atom": 9.9, "centre_eV": -7.65, "lower_mark_eV": -8.3, "upper_mark_eV": -6.7}, "C 2p": {"electrons_per_atom": 3.4, "centre_eV": -4.63, "lower_mark_eV": -9.6, "upper_mark_eV": -1.3}}, "states_at_the_fermi_level_per_eV_per_atom": 0.23, "mean_states_per_eV_per_atom_in_ranges_from_the_fermi_level": {"−1.5 to 0 eV": 0.36, "−0.3 to 0 eV": 0.33, "0 to 0.3 eV": 0.19, "0 to 1.5 eV": 0.28}, "shares_at_the_fermi_level_percent": {"Sc 3d": 46, "C 2p": 46, "Zn 3d": 1, "the rest": 6}, "states_at_the_fermi_level_per_eV_per_atom_of_its_element": {"Sc 3d": 0.29, "Zn 3d": 0.023, "C 2p": 0.22}}, "ground_state": {"method": "r²SCAN", "program": "our DFT code", "energy_above_hull_meV_per_atom": 46, "magnetic_order": "none"}, "notes_on_the_results": {"notes": ["Within 1.5 eV of the Fermi level the density of states, per eV and atom and averaged over about 0.1 eV, is highest (0.53) at −1.15 eV. It stays above half of that from −1.38 to −0.03 eV. Within 1.5 eV of the Fermi level it is lowest (0.17) at the lower end of that range."]}, "run_times": {"this_property": ["Our DFT code, r²SCAN single point with density of states (8 atoms, 11×11×11 k-mesh, 20×20×20 k-mesh for the density of states): 27 s on 16 vCPUs (AMD EPYC)."]}}